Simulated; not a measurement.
{"material": "Ni(111) on Ti₂N(111) (anti-rutile structure)", "family": "metal films on ceramics with which they would react", "design": {"metal": "Ni(111)", "substrate": "Ti2N(111)"}, "interface": "Ni(111) on Ti₂N(111) (anti-rutile structure)", "metal_structure": "fcc", "model": "A clean film on a clean face, at 0 K. It is strained to a common cell with at least six of its atoms to a layer, and never to a smaller one or a multiple of that, even where the two lattices match, so it usually meets the face at many different sites. The work of adhesion is the work to part them, or twice the metal's surface energy if that is less. The contact angle follows from it by the Young–Dupré equation.", "method": "r²SCAN+rVV10 with PAW at 450 eV, in the DFT code. The learned potential PET-MAD searched for the face's reconstruction and the film's placing, and DFT relaxed the lowest that it found, with the ceramic's lower half held and the film's outer layers rigid. There is no dipole correction. Each material's crystal and surface energy, and an insulator's band edges, were calculated once beforehand, and aren't among this design's timed runs.", "check_against_measurements": {"summary": "This method failed its check. On 45 pairs that would react, changes in the work of adhesion were 1.3 J/m² from those of liquid drops, mostly read at second hand, where 0.45 was allowed and predicting none gives 0.94. Under half of the large changes had the right sign. The drops' works were divided by 0.78, for temperature. A real drop lies on the products of its reaction, while this film lies on the unreacted crystal. The angle was not scored, and the height and any barrier are unchecked.", "properties": {}}, "warnings": ["The pair was screened for reactions by a potential with no spin, which can miss this metal's."], "caution": "Some of these results are doubtful; see the notes after them.", "work_of_adhesion_J_per_m2": 3.7, "work_to_part_J_per_m2": 3.7, "work_to_part_before_sides_relax_J_per_m2": 4.2, "work_to_part_by_PET_MAD_J_per_m2": 3.51, "given_back_as_sides_relax_J_per_m2": {"film": 0.24, "ceramic": 0.25}, "contact_angle_degrees": 60, "metal_surface_energy_J_per_m2": 2.47, "ceramic_surface_energy_mean_of_both_faces_J_per_m2": 2.54, "first_layer_above_highest_ceramic_atom_angstrom": 1.98, "first_layer_to_nearest_ceramic_atom": {"Ni–Ti": {"least_angstrom": 2.26, "mean_angstrom": 2.48, "film_atoms": 24, "film_atoms_near_the_least": 20, "near_means_within_angstrom": 0.35}, "Ni–N": {"least_angstrom": 2.03, "mean_angstrom": 2.85, "film_atoms": 24, "film_atoms_near_the_least": 5, "near_means_within_angstrom": 0.35}}, "in_the_top_angstrom_of_a_cell_of_the_bare_face": "2 N and 4 Ti", "area_angstrom2": 128.4, "film_principal_strains": [0.061, -0.0309], "angle_as_laid_between_film_shortest_in_plane_bond_and_face_shortest_repeat_degrees": 10.4, "k_mesh": [3, 2, 1], "crystals": ["Ti₂N is indexed in P42/mnm, with a = 4.925 Å, c = 3.019 Å, as DFT relaxed it. It started from the Crystallography Open Database's entry 1100031, which PET-MAD relaxed first."], "structure_relaxed_by_PET_MAD": {"cell_angstrom": [[-2.622, 11.114, 0.0], [-11.553, 0.0, 0.0], [0.0, 0.0, 26.141]], "elements": ["Ti", "Ti", "Ti", "Ti", "Ti", "Ti", "Ti", "Ti", "Ti", "Ti", "Ti", "Ti", "N", "N", "N", "N", "Ti", "Ti", "Ti", "Ti", "N", "N", "N", "N", "Ti", "Ti", "Ti", "Ti", "N", "N", "N", "N", "Ti", "Ti", "Ti", "Ti", "Ti", "Ti", "Ti", "Ti", "Ti", "Ti", "Ti", "Ti", "N", "N", "N", "N", "Ti", "Ti", "Ti", "Ti", "Ti", "Ti", "Ti", "Ti", "Ti", "Ti", "Ti", "Ti", "N", "N", "N", "N", "Ti", "Ti", "Ti", "Ti", "N", "N", "N", "N", "Ti", "Ti", "Ti", "Ti", "Ti", "Ti", "Ti", "Ti", "Ti", "Ti", "Ti", "Ti", "N", "N", "N", "N", "Ti", "Ti", "Ti", "Ti", "N", "N", "N", "N", "Ni", "Ni", "Ni", "Ni", "Ni", "Ni", "Ni", "Ni", "Ni", "Ni", "Ni", "Ni", "Ni", "Ni", "Ni", "Ni", "Ni", "Ni", "Ni", "Ni", "Ni", "Ni", "Ni", "Ni", "Ni", "Ni", "Ni", "Ni", "Ni", "Ni", "Ni", "Ni", "Ni", "Ni", "Ni", "Ni", "Ni", "Ni", "Ni", "Ni", "Ni", "Ni", "Ni", "Ni", "Ni", "Ni", "Ni", "Ni", "Ni", "Ni", "Ni", "Ni", "Ni", "Ni", "Ni", "Ni", "Ni", "Ni", "Ni", "Ni", "Ni", "Ni", "Ni", "Ni", "Ni", "Ni", "Ni", "Ni", "Ni", "Ni", "Ni", "Ni", "Ni", "Ni", "Ni", "Ni", "Ni", "Ni", "Ni", "Ni", "Ni", "Ni", "Ni", "Ni", "Ni", "Ni", "Ni", "Ni", "Ni", "Ni", "Ni", "Ni", "Ni", "Ni", "Ni", "Ni"], "positions_angstrom": [[-7.024, 7.767, 5.558], [-2.825, 2.21, 5.558], [-12.801, 7.767, 5.558], [-8.602, 2.21, 5.558], [-4.102, 8.171, 5.78], [-11.456, 2.614, 5.78], [-9.879, 8.171, 5.78], [-5.68, 2.614, 5.78], [-5.883, 10.481, 5.756], [-1.684, 4.924, 5.756], [-11.659, 10.481, 5.756], [-7.46, 4.924, 5.756], [-8.65, 6.56, 5.5], [-4.451, 1.003, 5.5], [-2.874, 6.56, 5.5], [-10.228, 1.003, 5.5], [-2.934, 10.905, 5.914], [-10.287, 5.348, 5.914], [-8.71, 10.905, 5.914], [-4.511, 5.348, 5.914], [-5.776, 8.736, 6.795], [-1.577, 3.179, 6.795], [-11.552, 8.736, 6.795], [-7.353, 3.179, 6.795], [-8.59, 6.606, 7.736], [-4.391, 1.049, 7.736], [-2.814, 6.606, 7.736], [-10.167, 1.049, 7.736], [-2.904, 10.907, 7.95], [-10.258, 5.35, 7.95], [-8.68, 10.907, 7.95], [-4.482, 5.35, 7.95], [-5.704, 7.018, 7.94], [-1.505, 1.461, 7.94], [-11.48, 7.018, 7.94], [-7.281, 1.461, 7.94], [-7.427, 9.274, 7.915], [-3.228, 3.717, 7.915], [-13.203, 9.274, 7.915], [-9.004, 3.717, 7.915], [-4.554, 9.689, 8.15], [-11.908, 4.132, 8.15], [-10.331, 9.689, 8.15], [-6.132, 4.132, 8.15], [-7.354, 7.538, 9.091], [-3.155, 1.981, 9.091], [-13.13, 7.538, 9.091], [-8.931, 1.981, 9.091], [-2.757, 10.9, 10.024], [-10.102, 5.34, 10.014], [-8.531, 10.906, 10.011], [-4.336, 5.353, 10.025], [-7.209, 5.911, 10.394], [-3.013, 0.351, 10.377], [-1.428, 5.912, 10.364], [-8.793, 0.341, 10.345], [-9.066, 8.059, 10.156], [-4.881, 2.498, 10.155], [-3.307, 8.046, 10.146], [-10.655, 2.493, 10.14], [-4.462, 9.745, 10.266], [-11.802, 4.197, 10.254], [-10.22, 9.752, 10.247], [-6.036, 4.197, 10.27], [-6.199, 8.633, 10.412], [-1.991, 3.099, 10.371], [-11.961, 8.651, 10.36], [-7.777, 3.089, 10.395], [-9.058, 6.449, 11.37], [-4.87, 0.895, 11.37], [-3.291, 6.448, 11.386], [-10.667, 0.893, 11.386], [-4.322, 9.655, 12.374], [-11.695, 4.108, 12.374], [-10.116, 9.669, 12.397], [-5.899, 4.09, 12.386], [-7.082, 10.418, 12.594], [-2.84, 4.854, 12.597], [-12.794, 10.406, 12.617], [-8.66, 4.838, 12.596], [-5.054, 6.878, 12.55], [-0.868, 1.31, 12.482], [-10.81, 6.904, 12.409], [-6.618, 1.344, 12.491], [-6.099, 8.635, 12.501], [-1.888, 3.067, 12.389], [-11.881, 8.627, 12.371], [-7.694, 3.066, 12.488], [-7.855, 7.592, 12.72], [-3.649, 2.034, 12.723], [-2.055, 7.572, 12.667], [-9.421, 2.01, 12.648], [-2.594, 0.289, 12.542], [-12.534, 5.857, 12.55], [-8.364, 0.304, 12.408], [-6.813, 5.829, 12.575], [-10.673, 14.208, 14.523], [-9.775, 11.878, 14.792], [-8.691, 9.636, 14.511], [-10.437, 18.437, 14.955], [-9.427, 16.297, 14.55], [-13.194, 14.695, 14.503], [-12.337, 12.327, 14.804], [-11.274, 10.116, 14.796], [-10.239, 7.864, 14.619], [-12.046, 16.748, 14.625], [-15.838, 15.109, 14.755], [-14.751, 12.908, 14.772], [-13.983, 10.61, 14.583], [-12.772, 8.315, 14.782], [-14.499, 17.052, 14.512], [-18.425, 15.634, 14.507], [-17.365, 13.361, 14.942], [-16.449, 11.127, 14.49], [-15.222, 8.606, 14.536], [-16.929, 17.459, 14.738], [-8.251, 13.763, 14.577], [-7.364, 11.554, 14.685], [-17.701, 8.98, 14.502], [-19.315, 17.895, 14.893], [-10.764, 15.736, 16.56], [-9.716, 13.425, 16.64], [-8.652, 11.046, 16.69], [-7.632, 8.808, 16.692], [-9.226, 17.538, 16.741], [-13.283, 16.16, 16.603], [-12.2, 13.868, 16.646], [-11.174, 11.542, 16.734], [-10.141, 9.217, 16.677], [-11.824, 18.027, 16.738], [-15.737, 16.63, 16.66], [-14.699, 14.314, 16.699], [-13.715, 11.979, 16.719], [-12.727, 9.736, 16.689], [-14.263, 18.478, 16.636], [-18.241, 17.049, 16.74], [-17.278, 14.83, 16.716], [-16.179, 12.433, 16.702], [-15.247, 10.148, 16.597], [-14.182, 7.849, 16.685], [-8.262, 15.276, 16.579], [-18.796, 12.953, 16.731], [-17.7, 10.624, 16.579], [-16.7, 8.328, 16.662], [-10.634, 17.162, 18.639], [-9.607, 14.847, 18.639], [-8.579, 12.531, 18.639], [-7.552, 10.216, 18.639], [-6.524, 7.901, 18.639], [-13.15, 17.625, 18.639], [-12.123, 15.31, 18.639], [-11.095, 12.994, 18.639], [-10.068, 10.679, 18.639], [-9.04, 8.364, 18.639], [-15.666, 18.088, 18.639], [-14.639, 15.773, 18.639], [-13.611, 13.457, 18.639], [-12.584, 11.142, 18.639], [-11.556, 8.827, 18.639], [-18.182, 18.551, 18.639], [-17.155, 16.236, 18.639], [-16.127, 13.92, 18.639], [-15.1, 11.605, 18.639], [-14.072, 9.29, 18.639], [-19.671, 16.699, 18.639], [-18.643, 14.384, 18.639], [-17.616, 12.068, 18.639], [-16.588, 9.753, 18.639], [-10.942, 14.384, 20.641], [-9.914, 12.068, 20.641], [-8.886, 9.753, 20.641], [-10.48, 18.551, 20.641], [-9.453, 16.236, 20.641], [-13.458, 14.847, 20.641], [-12.43, 12.531, 20.641], [-11.402, 10.216, 20.641], [-10.375, 7.901, 20.641], [-11.969, 16.699, 20.641], [-15.974, 15.31, 20.641], [-14.946, 12.994, 20.641], [-13.919, 10.679, 20.641], [-12.891, 8.364, 20.641], [-14.485, 17.162, 20.641], [-18.49, 15.773, 20.641], [-17.462, 13.458, 20.641], [-16.435, 11.142, 20.641], [-15.407, 8.827, 20.641], [-17.001, 17.625, 20.641], [-8.426, 13.92, 20.641], [-7.398, 11.605, 20.641], [-17.923, 9.29, 20.641], [-19.517, 18.088, 20.641]]}, "structure_relaxed_by_DFT": {"cell_angstrom": [[-2.622, 11.114, 0.0], [-11.553, 0.0, 0.0], [0.0, 0.0, 26.141]], "elements": ["Ti", "Ti", "Ti", "Ti", "Ti", "Ti", "Ti", "Ti", "Ti", "Ti", "Ti", "Ti", "N", "N", "N", "N", "Ti", "Ti", "Ti", "Ti", "N", "N", "N", "N", "Ti", "Ti", "Ti", "Ti", "N", "N", "N", "N", "Ti", "Ti", "Ti", "Ti", "Ti", "Ti", "Ti", "Ti", "Ti", "Ti", "Ti", "Ti", "N", "N", "N", "N", "Ti", "Ti", "Ti", "Ti", "Ti", "Ti", "Ti", "Ti", "Ti", "Ti", "Ti", "Ti", "N", "N", "N", "N", "Ti", "Ti", "Ti", "Ti", "N", "N", "N", "N", "Ti", "Ti", "Ti", "Ti", "Ti", "Ti", "Ti", "Ti", "Ti", "Ti", "Ti", "Ti", "N", "N", "N", "N", "Ti", "Ti", "Ti", "Ti", "N", "N", "N", "N", "Ni", "Ni", "Ni", "Ni", "Ni", "Ni", "Ni", "Ni", "Ni", "Ni", "Ni", "Ni", "Ni", "Ni", "Ni", "Ni", "Ni", "Ni", "Ni", "Ni", "Ni", "Ni", "Ni", "Ni", "Ni", "Ni", "Ni", "Ni", "Ni", "Ni", "Ni", "Ni", "Ni", "Ni", "Ni", "Ni", "Ni", "Ni", "Ni", "Ni", "Ni", "Ni", "Ni", "Ni", "Ni", "Ni", "Ni", "Ni", "Ni", "Ni", "Ni", "Ni", "Ni", "Ni", "Ni", "Ni", "Ni", "Ni", "Ni", "Ni", "Ni", "Ni", "Ni", "Ni", "Ni", "Ni", "Ni", "Ni", "Ni", "Ni", "Ni", "Ni", "Ni", "Ni", "Ni", "Ni", "Ni", "Ni", "Ni", "Ni", "Ni", "Ni", "Ni", "Ni", "Ni", "Ni", "Ni", "Ni", "Ni", "Ni", "Ni", "Ni", "Ni", "Ni", "Ni", "Ni"], "positions_angstrom": [[-7.024, 7.767, 5.558], [-2.825, 2.21, 5.558], [-12.801, 7.767, 5.558], [-8.602, 2.21, 5.558], [-4.102, 8.171, 5.78], [-11.456, 2.614, 5.78], [-9.879, 8.171, 5.78], [-5.68, 2.614, 5.78], [-5.883, 10.481, 5.756], [-1.684, 4.924, 5.756], [-11.659, 10.481, 5.756], [-7.46, 4.924, 5.756], [-8.65, 6.56, 5.5], [-4.451, 1.003, 5.5], [-2.874, 6.56, 5.5], [-10.228, 1.003, 5.5], [-2.934, 10.905, 5.914], [-10.287, 5.348, 5.914], [-8.71, 10.905, 5.914], [-4.511, 5.348, 5.914], [-5.776, 8.736, 6.795], [-1.577, 3.179, 6.795], [-11.552, 8.736, 6.795], [-7.353, 3.179, 6.795], [-8.59, 6.606, 7.736], [-4.391, 1.049, 7.736], [-2.814, 6.606, 7.736], [-10.167, 1.049, 7.736], [-2.904, 10.907, 7.95], [-10.258, 5.35, 7.95], [-8.68, 10.907, 7.95], [-4.482, 5.35, 7.95], [-5.704, 7.018, 7.94], [-1.505, 1.461, 7.94], [-11.48, 7.018, 7.94], [-7.281, 1.461, 7.94], [-7.427, 9.274, 7.915], [-3.228, 3.717, 7.915], [-13.203, 9.274, 7.915], [-9.004, 3.717, 7.915], [-4.554, 9.689, 8.15], [-11.908, 4.132, 8.15], [-10.331, 9.689, 8.15], [-6.132, 4.132, 8.15], [-7.354, 7.538, 9.091], [-3.155, 1.981, 9.091], [-13.13, 7.538, 9.091], [-8.931, 1.981, 9.091], [-2.782, 10.915, 10.028], [-10.132, 5.361, 10.018], [-8.552, 10.919, 10.016], [-4.358, 5.365, 10.031], [-7.238, 5.872, 10.338], [-3.041, 0.316, 10.328], [-1.461, 5.878, 10.318], [-8.824, 0.304, 10.306], [-9.045, 8.051, 10.167], [-4.866, 2.491, 10.162], [-3.286, 8.048, 10.161], [-10.634, 2.494, 10.158], [-4.461, 9.735, 10.253], [-11.809, 4.186, 10.244], [-10.225, 9.739, 10.238], [-6.036, 4.185, 10.25], [-6.163, 8.582, 10.39], [-1.966, 3.05, 10.352], [-11.934, 8.597, 10.346], [-7.74, 3.032, 10.376], [-9.037, 6.429, 11.375], [-4.842, 0.874, 11.367], [-3.265, 6.43, 11.381], [-10.647, 0.872, 11.383], [-4.328, 9.638, 12.367], [-11.693, 4.09, 12.36], [-10.112, 9.642, 12.363], [-5.895, 4.067, 12.359], [-7.071, 10.381, 12.58], [-2.842, 4.821, 12.591], [-12.804, 10.36, 12.596], [-8.65, 4.793, 12.575], [-5.025, 6.832, 12.52], [-0.843, 1.276, 12.474], [-10.781, 6.862, 12.428], [-6.587, 1.297, 12.479], [-6.082, 8.599, 12.495], [-1.876, 3.041, 12.397], [-11.852, 8.584, 12.381], [-7.675, 3.021, 12.478], [-7.804, 7.539, 12.706], [-3.605, 1.994, 12.69], [-2.013, 7.528, 12.658], [-9.381, 1.952, 12.658], [-2.593, 0.262, 12.552], [-12.533, 5.832, 12.565], [-8.364, 0.271, 12.428], [-6.807, 5.788, 12.581], [-10.721, 14.23, 14.581], [-9.794, 11.886, 14.795], [-8.702, 9.63, 14.524], [-10.413, 18.419, 14.955], [-9.385, 16.258, 14.578], [-13.226, 14.696, 14.534], [-12.334, 12.338, 14.832], [-11.272, 10.106, 14.793], [-10.216, 7.831, 14.663], [-11.998, 16.706, 14.645], [-15.86, 15.115, 14.771], [-14.755, 12.905, 14.79], [-13.938, 10.615, 14.61], [-12.759, 8.308, 14.782], [-14.481, 17.034, 14.552], [-18.424, 15.646, 14.521], [-17.381, 13.364, 14.929], [-16.421, 11.116, 14.536], [-15.22, 8.631, 14.579], [-16.941, 17.477, 14.752], [-8.264, 13.777, 14.622], [-7.391, 11.563, 14.691], [-17.727, 9.032, 14.566], [-19.325, 17.93, 14.89], [-10.751, 15.744, 16.612], [-9.704, 13.402, 16.679], [-8.666, 11.062, 16.72], [-7.653, 8.8, 16.713], [-9.214, 17.556, 16.767], [-13.277, 16.176, 16.643], [-12.198, 13.87, 16.681], [-11.185, 11.544, 16.763], [-10.16, 9.232, 16.707], [-11.807, 18.038, 16.761], [-15.76, 16.627, 16.696], [-14.706, 14.331, 16.725], [-13.722, 11.994, 16.753], [-12.725, 9.742, 16.711], [-14.267, 18.479, 16.67], [-18.259, 17.068, 16.76], [-17.29, 14.828, 16.738], [-16.186, 12.454, 16.72], [-15.249, 10.161, 16.635], [-14.16, 7.851, 16.713], [-8.265, 15.271, 16.627], [-18.772, 12.947, 16.757], [-17.72, 10.625, 16.621], [-16.685, 8.325, 16.704], [-10.635, 17.158, 18.68], [-9.608, 14.843, 18.68], [-8.58, 12.528, 18.68], [-7.553, 10.212, 18.68], [-6.525, 7.897, 18.68], [-13.151, 17.622, 18.68], [-12.124, 15.306, 18.68], [-11.096, 12.991, 18.68], [-10.069, 10.676, 18.68], [-9.041, 8.36, 18.68], [-15.667, 18.085, 18.68], [-14.64, 15.769, 18.68], [-13.612, 13.454, 18.68], [-12.585, 11.139, 18.68], [-11.557, 8.823, 18.68], [-18.183, 18.548, 18.68], [-17.156, 16.232, 18.68], [-16.128, 13.917, 18.68], [-15.101, 11.602, 18.68], [-14.073, 9.286, 18.68], [-19.672, 16.695, 18.68], [-18.644, 14.38, 18.68], [-17.617, 12.065, 18.68], [-16.589, 9.749, 18.68], [-10.943, 14.38, 20.681], [-9.915, 12.065, 20.681], [-8.888, 9.749, 20.681], [-10.482, 18.548, 20.681], [-9.454, 16.232, 20.681], [-13.459, 14.843, 20.681], [-12.431, 12.528, 20.681], [-11.404, 10.212, 20.681], [-10.376, 7.897, 20.681], [-11.97, 16.696, 20.681], [-15.975, 15.306, 20.681], [-14.947, 12.991, 20.681], [-13.92, 10.676, 20.681], [-12.892, 8.36, 20.681], [-14.486, 17.158, 20.681], [-18.491, 15.769, 20.681], [-17.463, 13.454, 20.681], [-16.436, 11.139, 20.681], [-15.408, 8.823, 20.681], [-17.002, 17.622, 20.681], [-8.427, 13.917, 20.681], [-7.399, 11.602, 20.681], [-17.924, 9.286, 20.681], [-19.518, 18.085, 20.681]]}, "notes_on_the_results": {"warnings": ["Some of the ceramic's atoms have moments in the joined cell, so its bare slab was relaxed with spin too, from those moments. That lowered it by 0.06 J/m², with moments that ended at up to 0.47 μB. The work to part allows for this, though only roughly, since the two cells' moments needn't be arranged alike. The ceramic's surface energy doesn't.", "By PET-MAD's energies of known phases, these two would react, by 0.29 eV an atom. This is their contact before any new phase has grown."]}, "run_times": ["search of a film's placings with PET-MAD (192 atoms): 141 s on 16 vCPUs (AMD EPYC).", "r²SCAN+rVV10 relaxation of a slab (192 atoms): 558 s on 60 vCPUs (AMD EPYC).", "r²SCAN+rVV10 relaxation of a slab, 5 runs (96 atoms): 147 to 2,789 s each on 16 vCPUs (Intel Xeon)."]}